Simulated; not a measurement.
{"property": "the formation energy and dipole of a step, from a vicinal face", "crystal": "bcc Mo", "terrace": "(211)", "step": "the step along [01-1] (that of faces tilted towards (111))", "vicinal_face": "(533)", "PBEsol_sizes_ang": {"terraces' width": 14.45, "step's period": 4.42, "step's height": 1.28}, "series": ["The step along [01-1] (that of faces tilted towards (111)) on Mo(211), by the terraces' width", "The step along [01-1] (that of faces tilted towards (111)) between (211) terraces, on the (533) faces of bcc crystals, by the crystal"], "method": "Plane-wave PAW DFT in VASP 6.6.1, in r²SCAN+rVV10, PBEsol, RPBE and LDA, with the dataset Mo_pv (made for PBE), a cutoff of 400 eV and 0.3 eV of first-order Methfessel–Paxton smearing, from which the energies are extrapolated to none. In rVV10, b is 11.95. PBEsol relaxed the atoms, keeping their symmetry, until no force passed 0.008 eV/Å, with rough real-space projectors and 11 k-points in the whole zone. Each method's energy is a single point on that structure, stretched to the method's own bulk lattice, on 64 k-points in PBEsol and as dense a mesh in the others. Each slab's energy includes a small correction for the truncation of its Ewald sum. The runs have no spin. There is no spin–orbit, zero-point or thermal term. No reconstruction was tried, though some real faces and edges have one.", "definitions": "A vicinal face is a regular staircase of terraces and steps, each one layer high. The step's energy is the face's energy less that of its terraces, for each period or length of step, so it includes the steps' interaction at this spacing. The terraces' part is read from a straight line through the energies of relaxed flat slabs of 6 to 20 layers, whose single points have 910 k-points, at as many Mo atoms for the area projected on the terrace. That fit, and the mean that gives the terrace's work function, weight the thicker slabs more. No rotation maps this terrace onto itself, so of two steps that descend opposite ways along its mirror line, only the sum of the energies is free of convention. Each one's own depends on our counting the terraces' area by perpendicular projection. The dipole is the fall in the work function from the flat terrace's, times the face's area for each period of step and the vacuum's permittivity, and is positive with its positive end outward. Each slab was cut from the bulk crystal with a centre of inversion, so that its two faces are alike, and no atom is held. Lengths are in Å, and atoms are listed from the outermost in. Neighbours are those within 3.25 Å as cut. An atom's move and the mean change in its distances to them are from the slab as cut. Its d centre is the mean energy of its filled d states, relative to the Fermi level.", "known_errors": "This method missed our check against 13 measured step energies, some of which are free energies at high temperature. r²SCAN+rVV10's median error was 17% (PBEsol 11%, LDA 14%, RPBE 41%), within our mark of 20%, but only 61% of clearly different pairs came in the right order, where we asked for 80%. Its eight values on Cu, Ag, Pt and Pb were all within 20%, and two on TiN(100) within 31%. On Nb(110) it was five times the measured value, whose surface probably held oxygen. Its dipoles were 28% under the measured one on Cu(111), and 76% under on Pt(111). In PBEsol tests, steps' energies on Cu(111), Cu(100), Ru(0001), Mo(110) and Ir(111) stayed within ±1.5% in slabs 16 to 24 Å thick. Al's were up to 17% higher at 18 Å than at 24 Å with a denser k-mesh and wider smearing, and their dipoles were up to 3.5 times as large, or of the other sign. From 24 to 36 Å, four of Al's then stayed within ±3%, though their dipoles still moved by 10 to 28%. One on Ir(110) varied by ±9% from 18 to 30 Å, one on Pb(100) by ±10% from 18 to 24 Å, and one on Pb(111) by ±13% from 18 to 36 Å. On wide terraces of Cu and Ag, a k-mesh 1.7 times as dense each way moved them by 1 to 3%. Relaxing in each method moved those on Cu, Ru, Mo and TiN(100) by at most 0.5%. None of 13 steps found a lower structure when shaken in a cell twice as long.", "step_energy_meV_per_period": {"r²SCAN+rVV10": 361, "PBEsol": 344, "RPBE": 308, "LDA": 352}, "step_energy_meV_per_ang": {"r²SCAN+rVV10": 81.1, "PBEsol": 77.8, "RPBE": 68.6, "LDA": 79.9}, "agreement": "The methods agree on its sign, and their range is 16% of their mean.", "changes_in_PBEsol's_energy_per_period_in_numerical_checks": {"a slab about 13 Å thick in place of 18": "+45 meV (13%)", "a k-mesh about 1.25 times as coarse each way": "+4 meV (1%)", "the two flat slabs of the nearest thicknesses in place of the line through all": "-23 meV (7%)"}, "trial_with_spin": "In r²SCAN+rVV10, on the relaxation's k-mesh and begun with 1 μB on each transition-metal atom, the thinner slab kept no moment over 0.05 μB.", "vicinal_face's_surface_energy_J_per_m2": {"r²SCAN+rVV10": 3.567, "PBEsol": 3.356, "RPBE": 2.811, "LDA": 3.456}, "vicinal_face's_work_function_eV": {"r²SCAN+rVV10": 4.13, "PBEsol": 4.11, "RPBE": 3.86, "LDA": 4.32}, "step_dipole_debye_per_period": {"r²SCAN+rVV10": 0.114, "PBEsol": 0.109, "RPBE": 0.104, "LDA": 0.105}, "change_in_PBEsol's_dipole_on_the_thinner_slab": "-0.040 debye (37%)", "in_PBEsol": {"missing_neighbours_per_period_beyond_the_terraces'": 1.33, "estimate_from_the_terrace's_energy_and_square_roots_of_neighbour_counts_meV_per_period": 461, "fall_in_the_step's_energy_by_relaxation_meV_per_period": 91, "slab": {"face": "(533)", "atoms": {"Mo": 75}, "thickness_in_the_terrace's_layers": 14.1, "cell_ang": [[4.424, 0.0, 0.0], [2.212, 14.504, 0.0], [0.0, 0.0, 29.6]], "upper_face's_atoms_that_lack_neighbours": ["Mo at 4.42 12.74 23.36; 7 neighbours; moved by +0.00 -0.07 -0.26; bonds -4.5%; d centre -2.09 eV", "Mo at 4.42 10.09 23.19; 8 neighbours; moved by +0.00 -0.03 -0.19; bonds -3.3%; d centre -2.25 eV", "Mo at 4.42 7.41 22.98; 8 neighbours; moved by +0.00 -0.01 -0.17; bonds -3.0%; d centre -2.23 eV", "Mo at 4.42 4.75 22.74; 8 neighbours; moved by +0.00 +0.02 -0.17; bonds -2.9%; d centre -2.20 eV", "Mo at 4.42 2.01 22.53; 8 neighbours; moved by +0.00 -0.01 -0.14; bonds -2.8%; d centre -2.16 eV", "Mo at 2.21 13.79 22.37; 10 neighbours; moved by +0.00 -0.04 -0.06; bonds -1.6%; d centre -2.53 eV", "Mo at 2.21 11.09 22.20; 12 neighbours; moved by +0.00 -0.04 +0.01; bonds -1.3%; d centre -2.65 eV", "Mo at 2.21 8.40 21.99; 12 neighbours; moved by +0.00 -0.04 +0.03; bonds -0.9%; d centre -2.59 eV", "Mo at 2.21 5.71 21.73; 12 neighbours; moved by +0.00 -0.03 +0.02; bonds -1.1%; d centre -2.65 eV", "Mo at 2.21 3.02 21.52; 12 neighbours; moved by +0.00 -0.02 +0.05; bonds -1.0%; d centre -2.60 eV", "Mo at 2.21 0.37 21.34; 13 neighbours; moved by +0.00 +0.04 +0.10; bonds -0.8%; d centre -2.66 eV"]}}, "terrace's_surface_energy_J_per_m2": {"r²SCAN+rVV10": 3.491, "PBEsol": 3.283, "RPBE": 2.747, "LDA": 3.381}, "terrace's_work_function_eV": {"r²SCAN+rVV10": 4.19, "PBEsol": 4.18, "RPBE": 3.92, "LDA": 4.39}, "bulk_lattices_ang": {"r²SCAN+rVV10": {"a": 3.149}, "PBEsol": {"a": 3.128}, "RPBE": {"a": 3.174}, "LDA": {"a": 3.113}}, "doubts": ["Some of these results are doubtful; see the notes after them."], "notes_on_the_results": {"doubts": ["A numerical check moves PBEsol's 344 meV by 45 meV, so the values may be off by about as much.", "The thinner slab moves PBEsol's dipole of 0.109 debye by 0.040, so the dipoles are only rough."]}, "run_times": ["r²SCAN+rVV10 fit of a bulk lattice, in VASP (1 atoms): 108 s on 16 vCPUs (AMD EPYC).", "PBEsol fit of a bulk lattice, in VASP (1 atoms): 34 s on 16 vCPUs (AMD EPYC).", "RPBE fit of a bulk lattice, in VASP (1 atoms): 27 s on 16 vCPUs (Intel Xeon).", "LDA fit of a bulk lattice, in VASP (1 atoms): 26 s on 16 vCPUs (Intel Xeon).", "PBEsol relaxation of a slab, in VASP, 2 runs (54 to 75 atoms): 1,232 to 5,357 s each on 32 vCPUs (AMD EPYC, Intel Xeon).", "r²SCAN+rVV10 single point of a slab, in VASP, 2 runs (54 to 75 atoms): 1,639 to 7,081 s each on 32 vCPUs (AMD EPYC).", "PBEsol relaxation of a slab, in VASP, 15 runs (6 to 20 atoms): 292 to 5,462 s each on 16 vCPUs (AMD EPYC, Intel Xeon).", "r²SCAN+rVV10 single point of a slab, in VASP, 15 runs (6 to 20 atoms): 700 to 6,709 s each on 16 vCPUs (AMD EPYC).", "PBEsol single point of a slab, in VASP, 3 runs (54 to 75 atoms): 1,794 to 4,236 s each on 32 vCPUs (AMD EPYC).", "PBEsol single point of a slab, in VASP, 18 runs (6 to 20 atoms): 242 to 5,190 s each on 16 vCPUs (AMD EPYC).", "RPBE single point of a slab, in VASP (75 atoms): 4,790 s on 32 vCPUs (AMD EPYC).", "RPBE single point of a slab, in VASP, 16 runs (6 to 20 atoms): 222 to 4,113 s each on 16 vCPUs (AMD EPYC).", "LDA single point of a slab, in VASP (75 atoms): 4,676 s on 32 vCPUs (AMD EPYC).", "LDA single point of a slab, in VASP, 18 runs (6 to 20 atoms): 207 to 3,438 s each on 16 vCPUs (AMD EPYC, Intel Xeon)."]}